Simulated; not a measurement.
{"formula": "KCoPO4·H2O", "space_group": "Pc", "property": "infrared spectrum", "method": {"name": "r²SCAN+U (U = 2.3 eV on Co), from the harmonic vibrations at Γ and the Born charges, with those charges from Berry phases, and with the electronic permittivity in HSE06", "program": "dft", "known_error": "In our tests of r²SCAN on 200 measured infrared and Raman lines of 41 crystals, half of the frequencies were within 1.6% and nine in ten within 7%, soft ones worst, but no intensity was compared with a measurement; none of those tests was on a magnet."}, "notes": ["In our tests HSE06's electronic permittivity was 5% below the measured one in MnO, and 7 to 25% below PBEsol+U's in four oxides.", "By symmetry, the optical modes are 28A′ + 29A″, seen in both Raman and infrared spectra.", "Only a few kinds of bond are examined in naming a mode's motion, so it may also stretch others.", "The magnetic order has less symmetry than the atoms, and the modes are averaged over its domains, so any splitting that it causes is left out.", "The lines are at their harmonic, transverse frequencies. Stability away from Γ wasn't calculated. Intensities are areas, averaged over directions and for a mole of the formula as it's written. A relative one has the largest as 100. Brackets give the direction of the field that is absorbed. Only the main shares of the kinetic energy are given.", "Harmonic stretches of bonds to H lie several per cent above the real ones.", "The remaining notes are on the crystal's structure and ground state.", "In our tests on oxides, the gap in r²SCAN with a U missed measured ones by 0.5 eV on average, and was about as often too wide as too narrow.", "r²SCAN+U can choose the wrong magnetic order, or give one to a crystal that really has none."], "caution": "The crystal's structure or ground state is in some doubt; see the notes after the results.", "structure": {"cell": {"a": 4.786, "b": 8.251, "c": 7.184, "beta": 128.95}, "sites": [["K", "2a", 0, 0.0443, 0], ["Co", "2a", 0.1202, 0.4853, 0.9952], ["H", "2a", 0.476, 0.3097, 0.8903], ["H", "2a", 0.6522, 0.2933, 0.1632], ["P", "2a", 0.5607, 0.2859, 0.5001], ["O", "2a", 0.215, 0.377, 0.2862], ["O", "2a", 0.4248, 0.2868, 1], ["O", "2a", 0.4915, 0.1062, 0.4958], ["O", "2a", 0.6452, 0.3695, 0.7266], ["O", "2a", 0.8676, 0.3127, 0.4892]], "relaxed_in": "r²SCAN+U (U = 2.3 eV on Co)", "starting_structure": "a calculated one from the Materials Project"}, "values": {"infrared_active_lines": 57, "strongest_line_cm-1": 3500, "its_intensity_km_per_mol": 1325, "total_intensity_km_per_mol": 6589, "highest_polar_longitudinal_frequency_cm-1": 3535, "lines": [{"frequency_cm-1": 73, "symmetry": "A′ (⊥ b)", "relative_intensity": 0, "raman_active": true, "kinetic_energy": "O 48%, K 45%"}, {"frequency_cm-1": 87, "symmetry": "A″ (∥ b)", "relative_intensity": 0, "raman_active": true, "kinetic_energy": "O 63%, Co 19%"}, {"frequency_cm-1": 97, "symmetry": "A′ (⊥ b)", "relative_intensity": 0, "raman_active": true, "kinetic_energy": "K 86%"}, {"frequency_cm-1": 112, "symmetry": "A′ (⊥ b)", "relative_intensity": 0, "raman_active": true, "kinetic_energy": "K 64%, O 25%"}, {"frequency_cm-1": 115, "symmetry": "A″ (∥ b)", "relative_intensity": 2, "raman_active": true, "kinetic_energy": "K 62%, O 24%"}, {"frequency_cm-1": 124, "symmetry": "A″ (∥ b)", "relative_intensity": 0, "raman_active": true, "kinetic_energy": "K 66%, O 27%"}, {"frequency_cm-1": 133, "symmetry": "A″ (∥ b)", "relative_intensity": 4, "raman_active": true, "kinetic_energy": "K 54%, O 25%, Co 18%"}, {"frequency_cm-1": 137, "symmetry": "A′ (⊥ b)", "relative_intensity": 1, "raman_active": true, "kinetic_energy": "O 51%, K 36%"}, {"frequency_cm-1": 157, "symmetry": "A″ (∥ b)", "relative_intensity": 1, "raman_active": true, "kinetic_energy": "O 51%, Co 24%, K 16%"}, {"frequency_cm-1": 158, "symmetry": "A′ (⊥ b)", "relative_intensity": 0, "raman_active": true, "kinetic_energy": "Co 57%, O 33%"}, {"frequency_cm-1": 162, "symmetry": "A″ (∥ b)", "relative_intensity": 0, "raman_active": true, "kinetic_energy": "O 49%, K 27%"}, {"frequency_cm-1": 170, "symmetry": "A″ (∥ b)", "relative_intensity": 0, "raman_active": true, "kinetic_energy": "K 41%, Co 24%, O 23%"}, {"frequency_cm-1": 186, "symmetry": "A′ (⊥ b)", "relative_intensity": 0, "raman_active": true, "kinetic_energy": "O 70%, K 17%"}, {"frequency_cm-1": 196, "symmetry": "A″ (∥ b)", "relative_intensity": 0, "raman_active": true, "kinetic_energy": "O 62%, Co 31%"}, {"frequency_cm-1": 205, "symmetry": "A′ (⊥ b)", "relative_intensity": 12, "raman_active": true, "kinetic_energy": "O 48%, Co 39%"}, {"frequency_cm-1": 215, "symmetry": "A′ (⊥ b)", "relative_intensity": 11, "raman_active": true, "kinetic_energy": "O 48%, Co 36%"}, {"frequency_cm-1": 226, "symmetry": "A″ (∥ b)", "relative_intensity": 0, "raman_active": true, "kinetic_energy": "O 84%", "motion": "shifts H₂O groups"}, {"frequency_cm-1": 229, "symmetry": "A′ (⊥ b)", "relative_intensity": 0, "raman_active": true, "kinetic_energy": "O 76%", "motion": "shifts H₂O groups"}, {"frequency_cm-1": 249, "symmetry": "A′ (⊥ b)", "relative_intensity": 8, "raman_active": true, "kinetic_energy": "O 73%", "motion": "shifts H₂O groups"}, {"frequency_cm-1": 252, "symmetry": "A″ (∥ b)", "relative_intensity": 0, "raman_active": true, "kinetic_energy": "O 85%"}, {"frequency_cm-1": 252, "symmetry": "A″ (∥ b)", "relative_intensity": 0, "raman_active": true, "kinetic_energy": "O 81%"}, {"frequency_cm-1": 263, "symmetry": "A′ (⊥ b)", "relative_intensity": 3, "raman_active": true, "kinetic_energy": "O 64%, P 20%"}, {"frequency_cm-1": 271, "symmetry": "A″ (∥ b)", "relative_intensity": 0, "raman_active": true, "kinetic_energy": "O 60%, Co 34%"}, {"frequency_cm-1": 281, "symmetry": "A′ (⊥ b)", "relative_intensity": 0, "raman_active": true, "kinetic_energy": "O 80%", "motion": "stretches Co–O"}, {"frequency_cm-1": 295, "symmetry": "A″ (∥ b)", "relative_intensity": 0, "raman_active": true, "kinetic_energy": "O 73%, Co 21%", "motion": "stretches Co–O"}, {"frequency_cm-1": 303, "symmetry": "A′ (⊥ b)", "relative_intensity": 1, "raman_active": true, "kinetic_energy": "O 72%, Co 22%", "motion": "stretches Co–O"}, {"frequency_cm-1": 319, "symmetry": "A″ (∥ b)", "relative_intensity": 8, "raman_active": true, "kinetic_energy": "Co 59%, O 30%", "motion": "stretches Co–O"}, {"frequency_cm-1": 409, "symmetry": "A″ (∥ b)", "relative_intensity": 0, "raman_active": true, "kinetic_energy": "O 89%", "motion": "bends PO₄ groups"}, {"frequency_cm-1": 416, "symmetry": "A′ (⊥ b)", "relative_intensity": 7, "raman_active": true, "kinetic_energy": "O 90%", "motion": "bends PO₄ groups"}, {"frequency_cm-1": 450, "symmetry": "A′ (⊥ b)", "relative_intensity": 3, "raman_active": true, "kinetic_energy": "O 94%", "motion": "bends PO₄ groups"}, {"frequency_cm-1": 461, "symmetry": "A″ (∥ b)", "relative_intensity": 0, "raman_active": true, "kinetic_energy": "O 96%", "motion": "bends PO₄ groups"}, {"frequency_cm-1": 483, "symmetry": "A′ (⊥ b)", "relative_intensity": 21, "raman_active": true, "kinetic_energy": "H 54%, O 38%", "motion": "turns H₂O groups"}, {"frequency_cm-1": 487, "symmetry": "A″ (∥ b)", "relative_intensity": 0, "raman_active": true, "kinetic_energy": "H 51%, O 39%", "motion": "turns H₂O groups"}, {"frequency_cm-1": 540, "symmetry": "A′ (⊥ b)", "relative_intensity": 3, "raman_active": true, "kinetic_energy": "O 80%, P 17%", "motion": "bends PO₄ groups"}, {"frequency_cm-1": 544, "symmetry": "A″ (∥ b)", "relative_intensity": 6, "raman_active": true, "kinetic_energy": "O 78%, P 20%", "motion": "bends PO₄ groups"}, {"frequency_cm-1": 568, "symmetry": "A′ (⊥ b)", "relative_intensity": 3, "raman_active": true, "kinetic_energy": "O 61%, P 21%, H 17%", "motion": "bends PO₄ groups"}, {"frequency_cm-1": 568, "symmetry": "A″ (∥ b)", "relative_intensity": 0, "raman_active": true, "kinetic_energy": "O 60%, H 20%, P 19%", "motion": "bends PO₄ groups"}, {"frequency_cm-1": 618, "symmetry": "A′ (⊥ b)", "relative_intensity": 11, "raman_active": true, "kinetic_energy": "O 65%, P 25%", "motion": "bends PO₄ groups"}, {"frequency_cm-1": 629, "symmetry": "A″ (∥ b)", "relative_intensity": 2, "raman_active": true, "kinetic_energy": "O 66%, P 26%", "motion": "bends PO₄ groups"}, {"frequency_cm-1": 824, "symmetry": "A″ (∥ b)", "relative_intensity": 22, "raman_active": true, "kinetic_energy": "H 93%", "motion": "turns H₂O groups"}, {"frequency_cm-1": 829, "symmetry": "A′ (⊥ b)", "relative_intensity": 0, "raman_active": true, "kinetic_energy": "H 88%", "motion": "turns H₂O groups"}, {"frequency_cm-1": 878, "symmetry": "A′ (⊥ b)", "relative_intensity": 3, "raman_active": true, "kinetic_energy": "H 91%", "motion": "turns H₂O groups"}, {"frequency_cm-1": 878, "symmetry": "A″ (∥ b)", "relative_intensity": 0, "raman_active": true, "kinetic_energy": "H 85%", "motion": "turns H₂O groups"}, {"frequency_cm-1": 909, "symmetry": "A′ (⊥ b)", "relative_intensity": 70, "raman_active": true, "kinetic_energy": "O 54%, P 39%", "motion": "stretches P–O antisymmetrically"}, {"frequency_cm-1": 923, "symmetry": "A″ (∥ b)", "relative_intensity": 8, "raman_active": true, "kinetic_energy": "O 92%", "motion": "stretches P–O"}, {"frequency_cm-1": 927, "symmetry": "A′ (⊥ b)", "relative_intensity": 5, "raman_active": true, "kinetic_energy": "O 92%", "motion": "stretches P–O"}, {"frequency_cm-1": 936, "symmetry": "A″ (∥ b)", "relative_intensity": 0, "raman_active": true, "kinetic_energy": "O 51%, P 35%", "motion": "stretches P–O antisymmetrically"}, {"frequency_cm-1": 1007, "symmetry": "A′ (⊥ b)", "relative_intensity": 59, "raman_active": true, "kinetic_energy": "O 64%, P 35%", "motion": "stretches P–O antisymmetrically"}, {"frequency_cm-1": 1024, "symmetry": "A″ (∥ b)", "relative_intensity": 2, "raman_active": true, "kinetic_energy": "O 63%, P 36%", "motion": "stretches P–O antisymmetrically"}, {"frequency_cm-1": 1100, "symmetry": "A″ (∥ b)", "relative_intensity": 50, "raman_active": true, "kinetic_energy": "O 57%, P 43%", "motion": "stretches P–O antisymmetrically"}, {"frequency_cm-1": 1152, "symmetry": "A′ (⊥ b)", "relative_intensity": 3, "raman_active": true, "kinetic_energy": "O 54%, P 43%", "motion": "stretches P–O antisymmetrically"}, {"frequency_cm-1": 1586, "symmetry": "A′ (⊥ b)", "relative_intensity": 15, "raman_active": true, "kinetic_energy": "H 93%", "motion": "bends H₂O groups"}, {"frequency_cm-1": 1590, "symmetry": "A″ (∥ b)", "relative_intensity": 0, "raman_active": true, "kinetic_energy": "H 92%", "motion": "bends H₂O groups"}, {"frequency_cm-1": 3452, "symmetry": "A′ (⊥ b)", "relative_intensity": 43, "raman_active": true, "kinetic_energy": "H 96%", "motion": "stretches O–H symmetrically"}, {"frequency_cm-1": 3457, "symmetry": "A″ (∥ b)", "relative_intensity": 2, "raman_active": true, "kinetic_energy": "H 96%", "motion": "stretches O–H symmetrically"}, {"frequency_cm-1": 3500, "symmetry": "A′ (⊥ b)", "relative_intensity": 100, "raman_active": true, "kinetic_energy": "H 92%", "motion": "stretches O–H antisymmetrically"}, {"frequency_cm-1": 3502, "symmetry": "A″ (∥ b)", "relative_intensity": 0, "raman_active": true, "kinetic_energy": "H 92%", "motion": "stretches O–H antisymmetrically"}]}, "ground_state": {"method": "r²SCAN+U", "program": "dft", "energy_above_hull_meV_per_atom": 1, "magnetic_order": "antiferromagnetic"}, "notes_on_the_results": {"notes": ["The Born charges, as means over directions and each element's atoms, are 1.23 for K, 2.13 for Co, 0.59 for H, 3.37 for P and −1.58 for O. A line's dipole needn't follow from the mean Born charges, since their principal values run from 0.34 to 1.07 for H and from −2.61 to −0.84 for O.", "The remaining notes are on the crystal's structure and ground state.", "The crystal's relaxation began in space group Pm with 20 atoms in the primitive cell, and didn't keep that symmetry."]}, "run_times": {"this_property": ["r²SCAN+U finite-difference Γ-point phonons with their ground state (40 atoms, 36 k-points, spin-polarised): 2.2 h on 16 vCPUs (AMD EPYC).", "r²SCAN+U single point with Berry-phase polarisation, 121 runs (40 atoms, 36 k-points, spin-polarised): 27 to 92 s each on 16 vCPUs, summing to 99 min.", "HSE06 single point (40 atoms, 8 k-points, spin-polarised): 19 min on 16 vCPUs (AMD EPYC).", "HSE06 DFPT permittivity and Born charges with their ground state (40 atoms, 8 k-points, further k-points of its own for the field's response, spin-polarised): 8.4 min on 32 vCPUs (AMD EPYC).", "Together these used 72 vCPU-hours."]}}